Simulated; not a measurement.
{"formula": "KSrPd4", "space_group": "F-43m", "property": "orbital make-up of the electronic states", "method": {"name": "r²SCAN, with Löwdin's projections of the states", "program": "our DFT code", "known_error": "In our tests on 61 crystals, our DFT code and VASP agreed within 0.05 eV on a centre and 1 point on a share nine times in ten, but another choice of orbitals often changes a share by 10 to 60% of itself, and typically moves a centre by 0.1 eV, or by 0.3 for an early metal's d and 0.7 for a metal's p."}, "notes": ["Our DFT code projects the states on free atoms' orbitals, made orthogonal by Löwdin's method, and our own script averages over energy, so counts and shares are approximate.", "A shell's centre is the mean energy of the middle 80% of its filled states, over all its element's atoms, and its marks are the means around their 10% and 90% points. Its count includes its share of the bonds, so a formally empty shell has one too.", "Energies are from the Fermi level, and states are counted down to −12 eV, or −17 for K 3p. A shell may have gaps between its marks, so its centre is a mean and needn't be a level. Weight in a distant band can pull a mark far out, and the centre too.", "Densities of states are of both spins, and are converged to about 5%, except beside narrow peaks and in dips. Those at the Fermi level are averaged over about 0.1 eV, so beside a steep edge they take in its tail.", "The empty d shell of K isn't projected on, though those of Ca, Sr and Ba are. So the other atoms' figures take in part of that weight, and can read up to about a fifth higher than they would beside one of those three.", "The rest of the states lies in shells that aren't named, such as most elements' outer s, or in no orbital, as between the atoms. Most metals' empty p shells aren't projected on, so their neighbours' counts and shares take in part of that weight.", "The empty d shell of Sr is projected on for the shares, and not for the counts.", "The d shell of Sr is wide enough to take in part of the neighbours' states, so its weight at the Fermi level can be too high."], "values": {"filled_shells": {"K 3p": {"electrons_per_atom": 6.0, "centre_eV": -14.29, "lower_mark_eV": -14.3, "upper_mark_eV": -14.3}, "Pd 4d": {"electrons_per_atom": 9.5, "centre_eV": -2.26, "lower_mark_eV": -3.6, "upper_mark_eV": -1.0}}, "states_at_the_fermi_level_per_eV_per_atom": 0.46, "mean_states_per_eV_per_atom_in_ranges_from_the_fermi_level": {"−1.5 to 0 eV": 1.43, "−0.3 to 0 eV": 0.51, "0 to 0.3 eV": 0.4, "0 to 1.5 eV": 0.28}, "shares_at_the_fermi_level_percent": {"Pd 4d": 84, "Sr 4d": 5, "the rest": 12}, "states_at_the_fermi_level_per_eV_per_atom_of_its_element": {"Sr 4d": 0.13, "Pd 4d": 0.58}}, "structure": {"cell": {"a": 7.825}, "sites": [["K", "4a", 0, 0, 0], ["Sr", "4c", 0.25, 0.25, 0.25], ["Pd", "16e", 0.6249, 0.6249, 0.6249]], "relaxed_in": "r²SCAN", "starting_structure": "a calculated one from the Open Quantum Materials Database"}, "ground_state": {"method": "r²SCAN", "program": "our DFT code", "energy_above_hull_meV_per_atom": 0, "magnetic_order": "none"}, "notes_on_the_results": {"notes": ["Within 1.5 eV of the Fermi level the density of states, per eV and atom and averaged over about 0.1 eV, is highest (4.31) at −1.30 eV. It stays above half of that from −1.53 to −1.18 eV, which reaches beyond those 1.5 eV. Within 1.5 eV of the Fermi level it is lowest (0.065) at +0.50 eV."]}, "run_times": {"this_property": ["Our DFT code, r²SCAN single point with density of states, 2 runs (6 atoms, 8×8×8 k-mesh, 15×15×15 k-mesh for the density of states): 37 to 51 s each on 4 vCPUs (Intel Xeon).", "Of these, the runs added for the analysis of the shells (methods run: r²SCAN) used 2.5 vCPU-minutes.", "Of these, the runs added for the analysis of the Fermi level (methods run: r²SCAN) used 3.4 vCPU-minutes.", "A calculation may also rest on runs that weren't added for it."]}}